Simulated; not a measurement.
{"formula": "Pt4AgB", "space_group": "C2/c", "property": "orbital make-up of the electronic states", "method": {"name": "r²SCAN, with Löwdin's projections of the states", "program": "our DFT code", "known_error": "In our tests on 61 crystals, our DFT code and VASP agreed within 0.05 eV on a centre and 1 point on a share nine times in ten, but another choice of orbitals often changes a share by 10 to 60% of itself, and typically moves a centre by 0.1 eV, or by 0.3 for an early metal's d and 0.7 for a metal's p."}, "notes": ["Our DFT code projects the states on free atoms' orbitals, made orthogonal by Löwdin's method, and our own script averages over energy, so counts and shares are approximate.", "A shell's centre is the mean energy of the middle 80% of its filled states, over all its element's atoms, and its marks are the means around their 10% and 90% points. Its count includes its share of the bonds, so a formally empty shell has one too.", "Energies are from the Fermi level, and states are counted down to −12 eV, or −17 for B 2p. A shell may have gaps between its marks, so its centre is a mean and needn't be a level. Weight in a distant band can pull a mark far out, and the centre too.", "Densities of states are of both spins, and are converged to about 5%, except beside narrow peaks and in dips. Those at the Fermi level are averaged over about 0.1 eV, so beside a steep edge they take in its tail.", "The rest of the states lies in shells that aren't named, such as most elements' outer s, or in no orbital, as between the atoms. Most metals' empty p shells aren't projected on, so their neighbours' counts and shares take in part of that weight.", "These states are calculated without spin–orbit coupling, which would split Pt 5d."], "values": {"filled_shells": {"Pt 5d": {"electrons_per_atom": 9.0, "centre_eV": -3.15, "lower_mark_eV": -6.0, "upper_mark_eV": -0.8}, "Ag 4d": {"electrons_per_atom": 9.8, "centre_eV": -4.27, "lower_mark_eV": -5.6, "upper_mark_eV": -2.1}, "B 2p": {"electrons_per_atom": 2.5, "centre_eV": -5.76, "lower_mark_eV": -7.6, "upper_mark_eV": -2.1}}, "states_at_the_fermi_level_per_eV_per_atom": 0.36, "mean_states_per_eV_per_atom_in_ranges_from_the_fermi_level": {"−1.5 to 0 eV": 1.07, "−0.3 to 0 eV": 0.44, "0 to 0.3 eV": 0.34, "0 to 1.5 eV": 0.31}, "shares_at_the_fermi_level_percent": {"Pt 5d": 68, "B 2p": 7, "Ag 4d": 3, "the rest": 22}, "states_at_the_fermi_level_per_eV_per_atom_of_its_element": {"Pt 5d": 0.37, "Ag 4d": 0.065, "B 2p": 0.16}}, "structure": {"cell": {"a": 12.866, "b": 4.984, "c": 5.709, "beta": 107.41}, "sites": [["Pt", "8f", 0.0945, 0.0719, 0.9397], ["Pt", "8f", 0.197, 0.4008, 0.6421], ["Ag", "4e", 0, 0.4226, 0.25], ["B", "4c", 0.25, 0.25, 0]], "relaxed_in": "r²SCAN", "starting_structure": "a calculated one from the Alexandria database"}, "ground_state": {"method": "r²SCAN", "program": "our DFT code", "energy_above_hull_meV_per_atom": 73, "magnetic_order": "none"}, "notes_on_the_results": {"notes": ["Within 1.5 eV of the Fermi level the density of states, per eV and atom and averaged over about 0.1 eV, is highest (1.51) at −1.05 eV. Within 1.5 eV of the Fermi level it is lowest (0.27) at +1.15 eV."]}, "run_times": {"this_property": ["Our DFT code, r²SCAN single point with density of states (12 atoms, 448 k-points, 2,352-point k-mesh for the density of states): 48 s on 16 vCPUs (AMD EPYC)."]}}